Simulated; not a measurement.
{"series": "Guests making the same hops into vacancies of amorphous W₆₄B₂₀N₁₆, in which only the guest changes", "guest": "Sb", "host": "amorphous W₆₄B₂₀N₁₆", "what": "One Sb atom on a site of W, hopping into a vacancy of that site's element beside it. A real glass needn't diffuse by vacancies, which can close up, above all when it's warm.", "method": "Plane-wave PAW DFT in our DFT code, in neutral cells at the host's own lattice, with a Gaussian smearing of 0.1 eV and no vibrational terms. r²SCAN relaxed the atoms to about 0.025 eV/Å, and ran climbing-image elastic bands to 0.06, at the one k-point (¼, ¼, ¼) and without the program's default test that a top has only one unstable direction. Its energies are single points with a search for lower electronic states, on a shifted 2×2×2 mesh, with a smooth cutoff centred on 510 eV, and are extrapolated to no smearing. PBEsol and RPBE have the same structures, scaled to the host's volume in that functional, with no relaxation or search of their own, so a very low barrier can come out negative. They start from r²SCAN's state, or for a foreign guest from V to Ni afresh, with a moment on it.", "search": "The learned potential PET-MAD-S 1.6 tried 24 random vacancies, each with up to three of its nearest like atoms. 24 stayed open at both ends of a hop with a barrier, and each took its easiest such hop. r²SCAN ran 12 of them for the host's own atom, and these are among those that it confirmed. So they aren't a fair sample of all its sites, and probably favour that atom over a guest. A guest starts from that atom's band. The potential also relaxed three bowed paths for it, and r²SCAN ran the lowest that went another way, if that was about as low. Other neighbours' hops, and the vacancy's way back round the guest, weren't tried.", "definitions": "The substitution energy is that of exchanging a host atom for the guest, with both elements as reservoirs. It and the binding count from any lower state to which the host relaxed once its atom was put back (host_settled_by_eV). A vacancy's formation energy is against its own element too. The binding is positive where the guest makes the vacancy cheaper to form. The barrier is the path's top over its start. The activation over the host's own atom is the guest's barrier, less that atom's on the same hop and less the binding. An element's reference is its crystal, relaxed in each functional: rhombohedral Sb; body-centred cubic W. A rate is (kT/h) exp(−barrier/kT), with that prefactor assumed, for a guest that is already at the start. It ignores the hop back, and so is no rate of diffusion. Neighbours lie within 0.45 Å of the sum of the two covalent radii. Charges and volumes are Bader's, and are null where the program warned of unstable basins at or beside the guest, and for Be, whose charges proved erratic. Moments are Hirshfeld's, and in a host that is otherwise no magnet a small one on the cell alone may be an artefact. atoms_near lists those within 3.6 Å of the guest, by their x, y and z from it in Å. band is at the one k-point, and gives each image's distance of the guest from its start in Å, and its energy in eV. Of the other bands, an unfinished one was usually stopped as too high, so its top is no saddle, and one to no well ends under 0.05 eV below its top. band's_warnings are the program's own codes. estimated_change_at_a_relaxed_volume_eV comes from the pressures and the bulk modulus, and isn't included in any value.", "lab_check": "This sort of host hasn't been checked. In metallic glasses, changes between guests in the main method's mean activation over the host's own atom missed those in measured activation energies of diffusion by 105% of their size.", "known_errors": "Sites differ, and one guest's barriers in one host scatter by a median 60% of their mean. A missed path leaves a barrier too high. Twice as many bowed paths from another seed moved 48 barriers by a mean of 0.000 eV (0.0% of their mean size). Going from the one k-point to the mesh moved 1309 barriers of voids and vacancies by a mean of 0.05 eV (5% of their mean size), and a 3×3×3 mesh then moved 16 voids' barriers by a mean of 0.02 eV (1% of their mean size). VASP's r²SCAN, on the same structures, differed from 23 barriers by a mean of 0.005 eV (0.5% of their mean size). The test of a top's order left 13 voids' barriers unchanged, 12 of them in metallic glasses. Three more, in trial cells of nitrides, gave no comparison, as the repeat found a lower start. No larger cell was tried.", "the_host": {"cells": "3 periodic cells with no surface, chosen from four or five for a low energy and no strong Bragg peak, though so small a cell can be partly ordered or demixed. Learned potentials quenched them from the melt (NEP89, under 1 GPa, at about 10 and 200 K/ps; PET-MAD-S 1.6 at about 400 K/ps), with springs to keep hot anions from pairing. The learned PET-MAD-S 1.6 annealed each briefly and kept whichever of 630 or more local disturbances, swaps of unlike atoms among them, lowered it, and r²SCAN relaxed it to about zero stress. Such a glass can still settle further, and a deposited film can be more porous, less pure or crystalline.", "atoms_in_a_cell": {"B": 22, "N": 18, "W": 70}, "in_r²SCAN_without_spin": {"density_g_cm3": 16.06, "one_cell's_rough_bulk_modulus_GPa": 290, "states_at_the_Fermi_level_per_eV_and_atom": 0.43, "mean_Bader_charges_e": {"B": -0.95, "N": -1.54, "W": 0.7}}}, "over_the_hops": {"on_W_sites": {"substitution_energy_eV": {"count": 4, "mean": {"r²SCAN": 2.86, "PBEsol": 2.64, "RPBE": 2.74}, "r²SCAN's_range": [1.52, 4.1], "r²SCAN's_standard_error": 0.53, "methods'_agreement_beyond_0.05_eV": {"on_each_member's_sign": {"agree": 4, "disagree": 0}, "on_each_pair's_order": {"agree": 6, "disagree": 0}}}, "activation_over_the_host's_own_atom_eV": {"count": 2, "mean": {"PBEsol": -1.6, "RPBE": -1.55}, "r²SCAN's_range": [-1.53], "r²SCAN's_standard_error": 0.11, "methods'_agreement_beyond_0.05_eV": {"on_each_member's_sign": {"agree": 2, "disagree": 0}, "on_each_pair's_order": {"agree": 0, "disagree": 1}}}}}, "hops": [{"hop": 1, "cell": 2, "between_sites_of": "W", "doubts": ["Some of these results are doubtful; see the notes after them."], "substitution_energy_eV": {"r²SCAN": 2.69, "PBEsol": 2.41, "RPBE": 2.58}, "barrier_of_the_host's_own_atom_eV": {"r²SCAN": 1.01, "PBEsol": 0.71, "RPBE": 0.78}, "vacancy's_formation_energy_with_no_guest_eV": {"r²SCAN": 1.49, "PBEsol": 1.82, "RPBE": 1.51}, "in_r²SCAN": {"with_no_vacancy": {"distance_from_the_site_Å": 0.1, "neighbours": {"B": {"count": 2, "shortest_Å": 2.38, "mean_Å": 2.43}, "N": {"count": 1, "shortest_Å": 2.19, "mean_Å": 2.19}, "W": {"count": 9, "shortest_Å": 2.67, "mean_Å": 2.98}}, "charge_e": 0.48, "volume_Å³": 16.3, "moment_μB": 0.0}, "at_the_start": {"neighbours": {"B": {"count": 2, "shortest_Å": 2.37, "mean_Å": 2.4}, "W": {"count": 8, "shortest_Å": 2.74, "mean_Å": 2.96}}, "charge_e": 0.24, "volume_Å³": 18.7, "moment_μB": 0.0}, "at_the_top": {"neighbours": {"B": {"count": 2, "shortest_Å": 2.39, "mean_Å": 2.43}, "W": {"count": 8, "shortest_Å": 2.75, "mean_Å": 2.98}}, "charge_e": 0.24, "volume_Å³": 18.9, "moment_μB": 0.0, "atoms_near": "B -0.39 2.26 -0.68; B -1.90 0.18 1.57; W 1.24 -0.34 -2.42; W -0.63 2.22 1.49; N -1.09 -0.72 -2.45; W -1.32 -2.26 1.13; W 0.07 -0.08 2.86; N 0.48 -2.84 0.10; N 2.61 -1.16 -0.41; W 1.77 -1.89 1.42; W -2.52 -1.62 -1.17; W -2.66 1.84 -0.06; W -0.96 1.43 -2.75; B 2.31 0.05 2.38; B 2.46 1.94 -1.28"}, "moving_most_across_the_top": "N, 2.9 Å from the guest", "at_the_end": {"neighbours": {"B": {"count": 2, "shortest_Å": 2.43, "mean_Å": 2.5}, "W": {"count": 8, "shortest_Å": 2.74, "mean_Å": 2.91}}, "charge_e": 0.13, "volume_Å³": 19.3, "moment_μB": 0.0}, "jump_Å": 1.42, "neighbours_left_behind": 5, "other_atoms_that_moved_over_1_Å": ["N 1.2"], "band": [[0.0, 0.0], [0.0, 0.1], [0.1, 0.13], [0.2, -0.27], [0.5, -0.44], [1.0, -0.59], [1.4, -0.87]], "moved_with_spin": false, "rise_in_the_cell's_pressure_from_start_to_top_GPa": -0.28, "estimated_change_at_a_relaxed_volume_eV": {"barrier": 0.0}}, "notes_on_the_results": {"doubts": ["The motion across the top is chiefly that of other atoms, so the barrier of the hopping atom's own step may differ.", "At the end, a host atom lies over 1 Å from its place in the hop of the host's own atom."]}}, {"hop": 2, "cell": 2, "between_sites_of": "W", "no_barrier": "From both sites the guest relaxed to within 1 Å of one place, so it makes no hop between them.", "no_binding": "The guest's places with and without the vacancy are 2.4 Å apart, so the difference between two sites would count as binding.", "doubts": ["At the start, the guest lies over 1 Å from its place in the hop of the host's own atom."], "substitution_energy_eV": {"r²SCAN": 3.14, "PBEsol": 2.97, "RPBE": 3.02}, "barrier_of_the_host's_own_atom_eV": {"r²SCAN": 1.18, "PBEsol": 1.02, "RPBE": 1.04}, "vacancy's_formation_energy_with_no_guest_eV": {"r²SCAN": 1.67, "PBEsol": 1.92, "RPBE": 1.61}, "in_r²SCAN": {"with_no_vacancy": {"distance_from_the_site_Å": 0.1, "neighbours": {"B": {"count": 3, "shortest_Å": 2.51, "mean_Å": 2.62}, "N": {"count": 1, "shortest_Å": 2.31, "mean_Å": 2.31}, "W": {"count": 10, "shortest_Å": 2.64, "mean_Å": 2.9}}, "charge_e": 0.28, "volume_Å³": 16.1, "moment_μB": 0.0}, "at_the_start": {"neighbours": {"B": {"count": 2, "shortest_Å": 2.32, "mean_Å": 2.48}, "W": {"count": 8, "shortest_Å": 2.67, "mean_Å": 2.95}}, "charge_e": 0.11, "volume_Å³": 19.8, "moment_μB": 0.0, "atoms_near": "B -0.48 1.80 1.39; B -0.99 -1.87 -1.58; W -2.49 -0.95 -0.04; W 2.43 -1.14 0.36; W 1.92 1.24 -1.61; N 2.24 0.30 1.73; W -2.32 1.76 0.14; W 0.28 3.05 -0.16; N 0.60 0.54 -2.97; W -1.60 0.45 2.61; W 1.39 -1.55 -2.30; W 0.53 -3.14 -0.44; N 0.06 -3.09 1.54; W 1.22 1.71 2.75"}}}, {"hop": 3, "cell": 3, "between_sites_of": "W", "substitution_energy_eV": {"r²SCAN": 1.52, "PBEsol": 1.48, "RPBE": 1.47}, "activation_over_the_host's_own_atom_eV": {"r²SCAN": -1.53, "PBEsol": -1.67, "RPBE": -1.5}, "barrier_of_the_host's_own_atom_eV": {"r²SCAN": 0.77, "PBEsol": 0.74, "RPBE": 0.65}, "vacancy's_formation_energy_with_no_guest_eV": {"r²SCAN": 1.85, "PBEsol": 2.05, "RPBE": 1.83}, "in_r²SCAN": {"with_no_vacancy": {"distance_from_the_site_Å": 0.7, "neighbours": {"W": {"count": 8, "shortest_Å": 2.61, "mean_Å": 2.74}}, "charge_e": -0.2, "volume_Å³": 18.4, "moment_μB": 0.0}, "at_the_start": {"neighbours": {"W": {"count": 7, "shortest_Å": 2.66, "mean_Å": 2.8}}, "charge_e": -0.19, "volume_Å³": 20.9, "moment_μB": 0.0, "atoms_near": "W -0.17 -2.61 -0.49; N -0.86 1.92 -1.68; W -0.10 -1.63 2.15; W -0.39 1.06 2.49; W 0.81 2.60 0.53; W 2.25 -1.73 0.24; W -1.89 2.19 -0.03; N 1.71 0.82 -2.25; W 2.82 0.90 -0.44; B 1.44 -2.12 -1.99; N 3.12 -0.16 1.41; W -2.61 -1.84 -1.47"}, "at_the_top": {"neighbours": {"W": {"count": 8, "shortest_Å": 2.58, "mean_Å": 2.93}}, "charge_e": -0.16, "volume_Å³": 21.4, "moment_μB": 0.0, "atoms_near": "W 0.60 -2.47 -0.47; W -1.21 2.41 -0.01; W 0.65 -1.47 2.16; W 0.34 1.21 2.43; N -0.04 2.26 -1.63; W -1.91 -1.76 -1.48; W 1.47 2.72 0.41; W -1.44 1.01 -2.71; W 2.96 -1.57 0.24; N 2.43 0.96 -2.20; W -3.38 0.63 -0.61; B 2.17 -1.94 -1.99; B -3.21 -1.48 0.39"}, "moving_most_across_the_top": "the guest", "at_the_end": {"neighbours": {"W": {"count": 10, "shortest_Å": 2.66, "mean_Å": 2.91}}, "charge_e": -0.22, "volume_Å³": 20.4, "moment_μB": 0.0}, "jump_Å": 1.58, "neighbours_left_behind": 3, "other_atoms_that_moved_over_1_Å": [], "band": [[0.0, 0.0], [0.0, 0.0], [0.1, 0.03], [0.4, 0.15], [0.7, 0.26], [1.1, 0.17], [1.4, -0.01], [1.6, -0.08]], "moved_with_spin": false, "rise_in_the_cell's_pressure_from_start_to_top_GPa": -0.44, "estimated_change_at_a_relaxed_volume_eV": {"barrier": 0.0}}}, {"hop": 4, "cell": 3, "between_sites_of": "W", "no_barrier": "From both sites the guest relaxed to within 1 Å of one place, so it makes no hop between them.", "no_binding": "The guest's places with and without the vacancy are 2.4 Å apart, so the difference between two sites would count as binding.", "doubts": ["At the start, the guest lies over 1 Å from its place in the hop of the host's own atom."], "substitution_energy_eV": {"r²SCAN": 4.1, "PBEsol": 3.68, "RPBE": 3.89}, "barrier_of_the_host's_own_atom_eV": {"r²SCAN": 0.58, "PBEsol": 0.49, "RPBE": 0.55}, "vacancy's_formation_energy_with_no_guest_eV": {"r²SCAN": 2.36, "PBEsol": 2.52, "RPBE": 2.25}, "in_r²SCAN": {"with_no_vacancy": {"distance_from_the_site_Å": 0.1, "neighbours": {"B": {"count": 4, "shortest_Å": 2.23, "mean_Å": 2.34}, "W": {"count": 9, "shortest_Å": 2.62, "mean_Å": 2.99}}, "charge_e": 0.26, "volume_Å³": 16.2, "moment_μB": 0.0}, "at_the_start": {"neighbours": {"B": {"count": 2, "shortest_Å": 2.39, "mean_Å": 2.42}, "W": {"count": 9, "shortest_Å": 2.73, "mean_Å": 2.92}}, "charge_e": -0.07, "volume_Å³": 19.2, "moment_μB": 0.0}}}], "run_times": ["r²SCAN relaxations and elastic bands in our DFT code, for a hop into a vacancy, 4 runs (109 atoms): 33 to 39 s each on one H200.", "searches for lower electronic states, and single points in r²SCAN, PBEsol and RPBE, in our DFT code, 7 runs (109 to 110 atoms): 34 to 102 s each on one H200.", "a search for paths on the learned potential PET-MAD-S 1.6, 4 runs (109 atoms): 73 to 636 s each on 4 vCPUs (AMD EPYC).", "r²SCAN relaxations and elastic bands in our DFT code, for a hop into a vacancy, 4 runs (109 atoms): 20 to 43 s each on one H100.", "searches for lower electronic states, and single points in r²SCAN, PBEsol and RPBE, in our DFT code, 8 runs (109 to 110 atoms): 31 to 84 s each on one H100.", "r²SCAN relaxations in our DFT code, of a guest on the host's site, 4 runs (110 atoms): 165 to 300 s each on 8 vCPUs (AMD EPYC 9755).", "r²SCAN relaxation of an element's crystal in our DFT code, 2 runs (1 to 2 atoms): 9 to 18 s each on 8 vCPUs (AMD EPYC).", "PBEsol relaxation of an element's crystal in our DFT code, 2 runs (1 to 2 atoms): 7 to 12 s each on 8 vCPUs (AMD EPYC).", "RPBE relaxation of an element's crystal in our DFT code, 2 runs (1 to 2 atoms): 8 to 16 s each on 8 vCPUs (AMD EPYC)."]}